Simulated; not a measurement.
{"formula": "TlAc2PuO8", "space_group": "P2/m", "property": "orbital make-up of the electronic states", "method": {"name": "r²SCAN, with Löwdin's projections of the states", "program": "our DFT code", "known_error": "In our tests on 61 crystals, our DFT code and VASP agreed within 0.05 eV on a centre and 1 point on a share nine times in ten, but another choice of orbitals often changes a share by 10 to 60% of itself, and typically moves a centre by 0.1 eV, or by 0.3 for an early metal's d and 0.7 for a metal's p."}, "notes": ["Our DFT code projects the states on free atoms' orbitals, made orthogonal by Löwdin's method, and our own script averages over energy, so counts and shares are approximate.", "A shell's centre is the mean energy of the middle 80% of its filled states, over all its element's atoms, and its marks are the means around their 10% and 90% points. Its count includes its share of the bonds, so a formally empty shell has one too.", "What a shell has below the lowest energy that is counted, as in the 2s bands of N, O and F, is left out, so its count can be short.", "Energies are from the valence-band top, and states are counted down to −12 eV, or −17 for Tl 6s. A shell may have gaps between its marks, so its centre is a mean and needn't be a level. Weight in a distant band can pull a mark far out, and the centre too.", "In reality the 5f states of Pu are much changed by spin–orbit coupling and by correlation, which are left out, so their figures are only a rough guide.", "The shares of the highest filled and the lowest empty state are means over any states that are degenerate with them. Those within 0.3 eV can differ, since a flatter band nearby can outweigh that state.", "The rest of the states lies in shells that aren't named, such as most elements' outer s, or in no orbital, as between the atoms. Most metals' empty p shells aren't projected on, so their neighbours' counts and shares take in part of that weight.", "The d shells of Ac and Pu are wide enough to take in part of the neighbours' states, so their weight in the filled states can be too high.", "The f shell of Ac is empty in the free atom, so its count is mixed in from other states, and its weight in the filled states depends much on the projection.", "These states are calculated without spin–orbit coupling, which would split Tl 6p.", "The remaining notes are on the crystal's structure and ground state.", "A partly filled 5f shell has several states in r²SCAN, and a calculation can end in one that is up to 0.1 eV per atom above the lowest, with another gap and another ranking of the magnetic orders.", "r²SCAN puts the filled 5f levels of plutonium too high and the empty ones too low, so the real gap may be much wider than r²SCAN's, as it was by 1.5 to 2 eV in our tests of three dioxides.", "With spin–orbit coupling a gap in r²SCAN is usually too narrow, so it needn't be nearer the real one than the gap without.", "r²SCAN can choose the wrong magnetic order, or give one to a crystal that really has none."], "caution": "The crystal's structure or ground state is in some doubt; see the notes after the results.", "values": {"filled_shells": {"Tl 6s": {"electrons_per_atom": 0.9, "centre_eV": -5.22, "lower_mark_eV": -5.8, "upper_mark_eV": -3.1}, "Tl 6p": {"electrons_per_atom": 0.6, "centre_eV": -2.86, "lower_mark_eV": -3.7, "upper_mark_eV": -1.6}, "Ac 6d": {"electrons_per_atom": 1.0, "centre_eV": -2.67, "lower_mark_eV": -4.6, "upper_mark_eV": -1.0}, "Ac 5f": {"electrons_per_atom": 0.4, "centre_eV": -2.05, "lower_mark_eV": -4.7, "upper_mark_eV": -0.6}, "Pu 6d": {"electrons_per_atom": 1.5, "centre_eV": -3.37, "lower_mark_eV": -4.3, "upper_mark_eV": -1.9}, "Pu 5f": {"electrons_per_atom": 4.7, "centre_eV": -1.79, "lower_mark_eV": -3.2, "upper_mark_eV": -0.4}, "O 2p": {"electrons_per_atom": 4.6, "centre_eV": -2.06, "lower_mark_eV": -3.9, "upper_mark_eV": -0.6}}, "shares_within_0.3_eV_of_the_valence_band_top_percent": {"O 2p": 64, "Pu 5f": 29, "Ac 6d": 1, "Ac 5f": 1, "the rest": 4}, "shares_within_0.3_eV_of_the_conduction_band_bottom_percent": {"Pu 5f": 76, "O 2p": 19, "Ac 6d": 2, "Ac 5f": 1, "the rest": 2}, "shares_of_the_highest_filled_state_percent": {"O 2p": 62, "Pu 5f": 31, "Ac 5f": 1, "Ac 6d": 1, "the rest": 5}, "shares_of_the_lowest_empty_state_percent": {"Pu 5f": 81, "O 2p": 13, "Ac 6d": 4, "the rest": 1}}, "structure": {"cell": {"a": 4.371, "b": 8.07, "c": 5.542, "beta": 98.35}, "sites": [["Tl", "1a", 0, 0, 0], ["Ac", "2l", 0.5, 0.2583, 0.5], ["Pu", "1b", 0, 0.5, 0], ["O", "2m", 0.3643, 0, 0.2546], ["O", "2n", 0.3985, 0.5, 0.2112], ["O", "4o", 0.0735, 0.3057, 0.7733]], "relaxed_in": "r²SCAN", "starting_structure": "a calculated one from the Alexandria database"}, "ground_state": {"method": "r²SCAN", "program": "our DFT code", "energy_above_hull_meV_per_atom": 47, "magnetic_order": "antiferromagnetic", "kind_of_order_is_decided_in_this_method": false}, "notes_on_the_results": {"notes": ["The remaining notes are on the crystal's structure and ground state.", "The ground state's moments on plutonium are the spins alone, without the orbital moments that spin–orbit coupling brings. The real moments on plutonium, and their order, may be quite different, or they may vanish.", "The magnetic order is undecided, since the lowest states are too close to rank with confidence.", "The gap depends on the order: in r²SCAN and on the same k-points, another state, with a net moment of 1.0 μB per formula unit, has a gap that is 0.12 eV narrower."]}, "run_times": {"this_property": ["Our DFT code, r²SCAN single point with density of states (24 atoms, 54 k-points, 468-point k-mesh for the density of states, spin-polarised): 2.5 min on 16 vCPUs (Intel Xeon)."]}}